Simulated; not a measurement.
{"formula": "CaPtSi", "space_group": "P2_13", "property": "surface energy and work function", "of": {"face": "(1 1 0)", "termination": "half a plane of Ca, with CaPtSi at 1.11 Å beneath it as cut"}, "method": {"name": "r²SCAN on a slab", "program": "dft", "known_error": "In our r²SCAN tests, work functions were 0.2 eV too low on average and up to 0.7 (37 faces of 16 crystals), and five elements' mean surface energies within 21% of measurement; compounds' are untested."}, "notes": ["The surface stress is rough: in our test on one face of a metal, it went from 0.8 to 1.9 N/m with the mesh and the thickness.", "The cut leaves half of one plane on each side, and a face that ends in a whole plane can have very different values.", "The slab is bare and stoichiometric. A learned potential (PET-OMat) chose its cut and starting positions, from which r²SCAN relaxed it. A reconstruction may have been missed, and no other thickness was tried.", "The values leave out spin–orbit coupling."], "caution": "The crystal's structure or ground state is in some doubt; see the notes after the results.", "values": {"surface_energy_J_per_m2": 1.21, "work_function_eV": 2.92, "tensile_surface_stress_averaged_over_directions_N_per_m": 0.4, "outer_atoms_move_out_from_slab_middle_A": {"Ca": -0.41}}, "structure": {"cell": {"a": 6.345}, "sites": [["Ca", "4a", 0.124, 0.124, 0.124], ["Pt", "4a", 0.8295, 0.8295, 0.8295], ["Si", "4a", 0.4172, 0.4172, 0.4172]], "relaxed_in": "r²SCAN", "starting_structure": "a calculated one from the Materials Project", "slab": {"atoms": 36, "thickness_A": 13.5, "surface_cell": {"a": 6.34, "b": 8.97, "gamma": 90.0}}}, "ground_state": {"method": "r²SCAN", "program": "dft", "energy_above_hull_meV_per_atom": 0, "magnetic_order": "none"}, "notes_on_the_results": {"notes": ["The cut breaks 14.1 Ca–Ca (3.89 Å), 14.1 Ca–Si (3.20 to 3.22 Å), 7.0 Ca–Pt (3.17 Å) and 3.5 Pt–Si (2.31 Å) bonds per nm², for the two new faces together.", "Another cut of this face gives 1.25 J/m², as the mean of its two sides.", "The remaining notes are on the crystal's structure and ground state.", "Only estimates put some other structures of this formula higher, so one may still be lower. They rest partly on a stored DFT result in the DFT code's r²SCAN+rVV10, shifted by a fit to the scale of the DFT code's r²SCAN, and partly on a structure that a learned potential relaxed, and DFT didn't."]}, "run_times": {"this_property": ["The learned potential PET-OMat, first guess at the structure, which DFT may not use (12 atoms): 10 s on 4 vCPUs (Intel Xeon).", "The learned potential PET-OMat, screening and relaxations of candidate slabs, 3 runs (at most 112 atoms): from 46 s (1 face) to 4.2 min (9 faces) on 16 vCPUs (Intel Xeon), summing to 6.3 min.", "r²SCAN relaxation in a fixed cell, 5 runs (cell with vacuum): from 47 s (24 atoms, 36 k-points, 5 steps) to 2.6 min (36 atoms, 30 k-points, 6 steps) on 16 vCPUs (AMD EPYC), summing to 8.5 min.", "r²SCAN single point, 8 runs: from 25 s (12 atoms, 891 k-points) to 2.4 min (36 atoms, 63 k-points, cell with vacuum) on 16 vCPUs (AMD EPYC), summing to 9.2 min.", "Together these used 6.4 vCPU-hours.", "These runs were for 5 cuts of its faces together."]}}